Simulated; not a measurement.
{"formula": "Cs2CoTiS4", "space_group": "Fddd", "property": "orbital make-up of the electronic states", "method": {"name": "r²SCAN+rVV10, with Löwdin's projections of the states", "program": "our DFT code", "known_error": "In our tests on 61 crystals, our DFT code and VASP agreed within 0.05 eV on a centre and 1 point on a share nine times in ten, but another choice of orbitals often changes a share by 10 to 60% of itself, and typically moves a centre by 0.1 eV, or by 0.3 for an early metal's d and 0.7 for a metal's p."}, "notes": ["Our DFT code projects the states on free atoms' orbitals, made orthogonal by Löwdin's method, and our own script averages over energy, so counts and shares are approximate.", "A shell's centre is the mean energy of the middle 80% of its filled states, over all its element's atoms, and its marks are the means around their 10% and 90% points. Its count includes its share of the bonds, so a formally empty shell has one too.", "Energies are from the valence-band top, and states are counted down to −12 eV, or −17 for Cs 5p, Ti 3d and S 3p. A shell may have gaps between its marks, so its centre is a mean and needn't be a level. Weight in a distant band can pull a mark far out, and the centre too.", "The shares of the highest filled and the lowest empty state are means over any states that are degenerate with them. Those within 0.3 eV can differ, since a flatter band nearby can outweigh that state.", "The rest of the states lies in shells that aren't named, such as most elements' outer s, or in no orbital, as between the atoms. Most metals' empty p shells aren't projected on, so their neighbours' counts and shares take in part of that weight.", "The empty d shell of Cs isn't projected on, so the other atoms' shares take in part of that weight.", "These states are calculated without spin–orbit coupling, which would split Cs 5p.", "The remaining notes are on the crystal's structure and ground state.", "Without a U, the gap in r²SCAN+rVV10 of a compound with moments on an open d shell can be several times too narrow.", "r²SCAN+rVV10 can choose the wrong magnetic order, or give one to a crystal that really has none."], "values": {"filled_shells": {"Cs 5p": {"electrons_per_atom": 6.0, "centre_eV": -7.66, "lower_mark_eV": -7.9, "upper_mark_eV": -7.5}, "Co 3d": {"electrons_per_atom": 7.4, "centre_eV": -2.42, "lower_mark_eV": -3.9, "upper_mark_eV": -0.2}, "Ti 3d": {"electrons_per_atom": 2.8, "centre_eV": null, "lower_mark_eV": null, "upper_mark_eV": -0.3}, "S 3p": {"electrons_per_atom": 4.9, "centre_eV": -1.92, "lower_mark_eV": -3.5, "upper_mark_eV": -0.4}}, "shares_within_0.3_eV_of_the_valence_band_top_percent": {"S 3p": 47, "Co 3d": 39, "Ti 3d": 10, "the rest": 4}, "shares_within_0.3_eV_of_the_conduction_band_bottom_percent": {"Co 3d": 74, "S 3p": 14, "Ti 3d": 9, "the rest": 3}, "shares_of_the_highest_filled_state_percent": {"Co 3d": 52, "S 3p": 21, "Ti 3d": 21, "the rest": 6}, "shares_of_the_lowest_empty_state_percent": {"Co 3d": 77, "Ti 3d": 10, "S 3p": 10, "the rest": 3}}, "structure": {"origin_choice": 2, "cell": {"a": 5.645, "b": 13.716, "c": 24.701}, "sites": [["Cs", "16g", 0.125, 0.125, 0.4492], ["Co", "8a", 0.125, 0.125, 0.125], ["Ti", "8b", 0.125, 0.125, 0.625], ["S", "32h", 0.1273, 0.2828, 0.3245]], "relaxed_in": "r²SCAN+rVV10", "starting_structure": "a calculated one from the Alexandria database"}, "ground_state": {"method": "r²SCAN+rVV10", "program": "our DFT code", "energy_above_hull_meV_per_atom": 0, "magnetic_order": "antiferromagnetic"}, "notes_on_the_results": {"notes": ["Part of Ti 3d lies far down, among the s bands, which pull its lower mark down to −6.6 eV, and can pull its centre too, which comes out at −1.89 eV, so neither is given as a value.", "The highest energy at which Cs 5p holds most of the states is −7.45 eV, and the next band begins 3.35 eV above that."]}, "run_times": {"this_property": ["Our DFT code, r²SCAN+rVV10 single point with density of states (32 atoms, 36 k-points, 240-point k-mesh for the density of states, spin-polarised): 6.5 min on 16 vCPUs (Intel Xeon)."]}}